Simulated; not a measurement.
{"defect": "interstitial O", "place": "2.1 Å from the electrode's outer plane at interface 2", "stack": "amorphous SiO₂ between TaN(001) electrodes with 4.0 more O per nm²", "series": ["Interstitial O, in a stack of amorphous SiO₂ between TaN(001) electrodes with 4.0 more O per nm², by its depth", "Interstitial O at the interface, for amorphous SiO₂ between electrodes, by the electrode", "Interstitials at interface 2, in a stack of amorphous SiO₂ between TaN(001) electrodes with 4.0 more O per nm², by the element"], "model": "The clean cell has 281 atoms and an area of 126 Å², with sides of 11.2 and 11.2 Å. It repeats the electrode and the oxide with no vacuum, so it's a shorted capacitor with two interfaces, whose outer planes of metal are 19.9 Å apart. The electrode is 5 atomic planes of stoichiometric rock-salt TaN(001). It has r²SCAN's lattice. The oxide has 5 O atoms beyond its formula for each interface. The learned potential PET-MAD melted the oxide and cooled it over 19 ps to its bulk's density, with springs that kept the electrode whole, the silica fully bonded and the layers from mixing. r²SCAN took the lowest of 3 such stacks, tried 28 local disturbances on it (none of the last round lowered it by over 0.06 eV), and relaxed its atoms and period. It is one model, and a real interface has many structures. A barrier comes from a straight line through the oxide's inner potentials, extended towards the metal, though in a glass they can bend. ", "method": "Plane-wave PAW DFT, with waves that fade out about a cutoff of 510 eV and end at 561, a shifted 2×2×1 k-mesh and 0.2 eV of Gaussian smearing, extrapolated to none. The meta-GGA r²SCAN relaxed all the atoms. The screened hybrid HSE06, the meta-GGA LAK and the GGA PBEsol are single points on its structures. Each functional's last run had a search for lower electronic states, and a free spin unless a note says otherwise. A hybrid gives the oxide the widest gap of these, and is the least suited to the metal. The learned potential PET-MAD tried it in 14 voids of this region, and relaxed 27 more starts around the best. r²SCAN relaxed 3 of the resulting forms. Before r²SCAN's lowest form was chosen, another learned potential relaxed 64 distortions of the best so far, and r²SCAN relaxed 1 of the new forms that it gave. The lattice is the clean stack's. Every formation energy includes r²SCAN's step to a 4×4×1 mesh, which is +0.05 eV. The oxide's band edges are its bulk's in the same functional, lined up by the potential at its inner atoms. A glass's lie in the tails of its bands. The cell is neutral, so any charge on the defect comes from the electrodes, whose Fermi level sets it. Every value is for this cell's 8.0 × 10¹³ defects per cm², with no correction to a lone defect. Inside the oxide that density favours smaller charges, lowers a positive defect's levels and raises a negative one's. No value has vibrations or temperature.", "known_errors": "Against 10 measured barriers for electrons, in stacks with stoichiometric interfaces, HSE06 was 1.34 eV off on average (42% of their size), mostly too low. That failed our check, as it did no better between like cases than predicting no change. Against 8 measured barriers for electrons, in stacks with oxidised interfaces, HSE06 was 0.80 eV off on average (25% of their size), mostly too low. That failed our check, as it did no better between like cases than predicting no change. A defect's shift of the barrier had the measured sign in 9 of 9 cases in HSE06, as a median over sites, though 7 of those medians were under 0.1 eV. No formation energy or size of a shift was checked. Where this model's barriers differ from a real gate's, a defect inside the oxide can take another charge there, and its energy differs by about its charge times that. In r²SCAN, doubling the cell's area (at one k-point) lowered the formation energies of charged defects inside the oxide by 0.07 to 0.21 eV in HfO₂ (four cases, averaging 3.5% of their mean size) and by 0.4 to 0.5 eV in SiO₂ (three, 23%). It moved two in amorphous Al₂O₃ by −0.1 and +0.7 eV, the second of which had rebuilt the small cell's glass, and two at an interface by up to 0.06 eV. A harder search, from other random starts, agreed within 0.02 eV in 22 of 23 sampled cases, and lowered one O vacancy in a glass by 1.4 eV (23%). Both used only PET-MAD. Further starts from another learned potential lowered 5 of 50 cases by over 0.1 eV, by a median of 0.4 eV (19%) and up to 4.8, and the method says whether this case had those. No search annealed, so a lower form can still be missed, above all in a glass.", "notes": ["The defect's forces on r²SCAN's structure reach 0.6 eV/Å in PBEsol, so a relaxation of its own would lower that energy."], "conventions": "A formation energy exchanges atoms with O₂ molecules. Edges and peaks count from the Fermi level, and the near atoms' places from the defect, with z rising through the oxide from interface 1 to 2. The barrier runs from the Fermi level to the oxide's conduction edge. The bands' shift fades towards a far electrode because the two are shorted. The barrier's shift follows that of the bands back to the nearer interface, and a positive one raises the electrode's effective work function. A peak is one in the density of Kohn–Sham states on the oxide's atoms near the defect, between −5 and +2.8 eV, and isn't a charge transition level. An orbital of both spins that lay wholly on those atoms would count as two states.", "formation_energy_eV": {"HSE06": -3.31, "LAK": -3.84, "r²SCAN": -3.74, "PBEsol": -3.43}, "electron_barrier_of_the_clean_interface_eV": {"HSE06": 3.28, "LAK": 2.68, "r²SCAN": 2.95, "PBEsol": 2.58}, "shift_of_that_barrier_eV": {"HSE06": 0.22, "LAK": 0.22, "r²SCAN": 0.21, "PBEsol": 0.19}, "agreement_of_the_functionals": {"formation_energy": "the same sign in all, with a spread of 0.53 eV, or 15% of its mean size", "shift_of_the_barrier": "the same sign in all, with a spread of 0.03 eV, or 14% of its mean size"}, "relaxed_structure": {"r²SCAN": {"bonds_angstrom": {"O282": {"Ta26": 1.71}}, "largest_move_of_a_host_atom_angstrom": {"within 5 Å": 0.85, "beyond": 0.8}, "near_atoms_angstrom": {"O282": [0.0, 0.0, 0.0], "Ta26": [0.05, -0.01, 1.71], "O208": [-2.38, -0.43, -1.45], "O222": [-0.08, 0.15, -2.84], "Si223": [-1.51, 0.64, -2.33], "O216": [2.33, 0.41, -1.59], "O261": [-1.12, 2.08, -1.73], "N1": [-2.04, -0.44, 2.21], "N11": [0.47, -2.14, 2.14], "N7": [-0.35, 2.09, 2.21], "O280": [-1.83, -2.49, 0.18], "N23": [2.19, 0.41, 2.17], "Si191": [1.48, -0.06, -2.9], "O186": [-2.6, 2.0, 0.31], "Si181": [-2.27, -2.06, -1.31], "O278": [1.77, 2.9, 0.22], "O277": [2.91, -1.89, 0.13]}}}, "other_minima_without_the_electronic_search": {"r²SCAN": [{"eV_higher": 0.29, "bonded_to": "one Ta"}]}, "electrons": {"HSE06": {"oxide_edges_nearest_the_defect_in_the_clean_stack_eV": {"valence": -4.19, "conduction": 3.28}, "those_edges_as_the_layer_of_defects_shifts_them_eV": {"valence": -4.09, "conduction": 3.38}, "peaks_that_it_adds_in_that_gap": "none found", "bader_electrons_gained_by_the_electrode": -0.82, "bader_charges": {"O282": -0.96, "Ta26": 2.53}, "their_changes_from_the_clean_stack": {"Ta26": 0.65}, "spin_on_the_near_atoms_muB": 0.0, "shift_of_the_oxide's_bands_eV_by_distance_from_that_interface": {"4 Å": 0.11, "8 Å": 0.12, "11 Å": 0.09, "13 Å": 0.05, "16 Å": -0.01}}, "LAK": {"oxide_edges_nearest_the_defect_in_the_clean_stack_eV": {"valence": -3.54, "conduction": 2.68}, "those_edges_as_the_layer_of_defects_shifts_them_eV": {"valence": -3.44, "conduction": 2.78}, "peaks_that_it_adds_in_that_gap": "none found", "bader_electrons_gained_by_the_electrode": -0.84, "bader_charges": {"O282": -0.97, "Ta26": 2.58}, "their_changes_from_the_clean_stack": {"Ta26": 0.66}, "spin_on_the_near_atoms_muB": 0.0, "shift_of_the_oxide's_bands_eV_by_distance_from_that_interface": {"4 Å": 0.11, "8 Å": 0.12, "11 Å": 0.09, "13 Å": 0.06, "16 Å": 0.0}}, "r²SCAN": {"oxide_edges_nearest_the_defect_in_the_clean_stack_eV": {"valence": -3.41, "conduction": 2.95}, "those_edges_as_the_layer_of_defects_shifts_them_eV": {"valence": -3.31, "conduction": 3.05}, "peaks_that_it_adds_in_that_gap": "none found", "bader_electrons_gained_by_the_electrode": -0.8, "bader_charges": {"O282": -0.95, "Ta26": 2.48}, "their_changes_from_the_clean_stack": {"Ta26": 0.63}, "spin_on_the_near_atoms_muB": 0.0, "shift_of_the_oxide's_bands_eV_by_distance_from_that_interface": {"4 Å": 0.1, "8 Å": 0.11, "11 Å": 0.09, "13 Å": 0.05, "16 Å": 0.0}}, "PBEsol": {"oxide_edges_nearest_the_defect_in_the_clean_stack_eV": {"valence": -3.05, "conduction": 2.58}, "those_edges_as_the_layer_of_defects_shifts_them_eV": {"valence": -2.97, "conduction": 2.66}, "peaks_that_it_adds_in_that_gap": "none found", "bader_electrons_gained_by_the_electrode": -0.76, "bader_charges": {"O282": -0.9, "Ta26": 2.35}, "their_changes_from_the_clean_stack": {"Ta26": 0.59}, "spin_on_the_near_atoms_muB": 0.0, "shift_of_the_oxide's_bands_eV_by_distance_from_that_interface": {"4 Å": 0.08, "8 Å": 0.1, "11 Å": 0.08, "13 Å": 0.05, "16 Å": 0.0}}}, "run_times": ["survey of an interstitial's places with the learned potential PET-MAD (282 atoms): 165 s on 16 vCPUs (AMD EPYC).", "search of the defect's forms with the learned potential PET-MAD (282 atoms): 446 s on 16 vCPUs (AMD EPYC).", "relaxation with r²SCAN, 6 runs (281 to 282 atoms): 135 to 1,497 s each on 16 vCPUs (AMD EPYC).", "single point with r²SCAN, 4 runs (281 to 282 atoms): 424 to 1,406 s each on 32 vCPUs (AMD EPYC).", "relaxations with a learned potential, and not DFT (282 atoms): 9 s on one shared H100.", "single point with HSE06, 2 runs (281 to 282 atoms): 192 to 228 s each on one H200.", "single point with LAK, 2 runs (281 to 282 atoms): 858 to 1,420 s each on 32 vCPUs (AMD EPYC).", "single point with PBEsol, 2 runs (281 to 282 atoms): 390 to 1,075 s each on 32 vCPUs (AMD EPYC)."]}